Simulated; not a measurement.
{"formula": "SeOCl2", "space_group": "P2_1/c", "property": "refractive index and optical absorption", "method": {"name": "r²SCAN+rVV10 by independent particles, moved to HSE06's gap, without excitons, local fields, phonons or spin–orbit coupling", "program": "dft", "known_error": "In our tests on three crystals of molecules or rare-gas atoms the refractive index was 6 to 9% too high, partly because their relaxed cells are denser than the measured ones."}, "notes": ["Local fields, which are strong in a molecule or a molecular ion, would lower the index most along its bonds, and can halve the birefringence.", "The onsets rest on HSE06's gap, which is too narrow in such crystals, and leave out excitons, which lower a real edge and so take back much of that error, or reverse it. In our two tests, that gap lay 0.3 and 0.4 eV above the measured edge of absorption.", "Coordinates of k are in the reciprocal axes of the conventional cell.", "The remaining notes are on the crystal's structure and ground state.", "In a crystal of molecules, the gap in r²SCAN+rVV10 was typically 35 to 45% narrower than by G₀W₀ in our tests."], "values": {"refractive_index_at_long_wavelengths": 1.96, "electronic_permittivity": 3.86, "refractive_index_at_589_nm": 2.03, "refractive_index_at_589_nm_by_polarisation": {"at 23° from c": 1.84, "along b": 2.11, "at 12° from a": 2.14}, "birefringence_at_long_wavelengths": 0.263, "birefringence_at_589_nm": 0.297, "abbe_number": 19, "onset_of_direct_absorption_at_1_per_μm_eV": 4.39, "onset_above_band_gap_eV": 0.05, "onset_of_direct_absorption_at_10_per_μm_eV": 4.54, "direct_absorption_at_589_nm_per_μm": 0, "efficiency_of_an_ideal_solar_cell_0.5_μm_thick_by_direct_absorption_percent": 0.0}, "structure": {"cell": {"a": 8.843, "b": 5.78, "c": 7.398, "beta": 100.64}, "sites": [["Se", "4e", 0.1555, 0.0646, 0.2405], ["Cl", "4e", 0.2573, 0.7281, 0.9187], ["Cl", "4e", 0.3781, 0.2281, 0.2253], ["O", "4e", 0.0796, 0.2705, 0.8761]], "relaxed_in": "r²SCAN+rVV10", "starting_structure": "a calculated one from the Open Quantum Materials Database"}, "ground_state": {"method": "r²SCAN+rVV10", "program": "dft", "energy_above_hull_meV_per_atom": 0, "magnetic_order": "none"}, "notes_on_the_results": {"notes": ["Every transition is moved up by 0.86 eV, which makes the least direct gap 4.38 eV, as in HSE06. The band gap in HSE06 is 4.34 eV, and without phonons nothing is absorbed between the two.", "The transition across r²SCAN+rVV10's least direct gap, at a point near k = (0.43, 0, −0.04), is weak: its Kane energy 2|p|²/m is 0.47 eV, as a mean over polarisations. The first transition at that point whose mean Kane energy is 1 eV or more lies 0.75 eV higher.", "Some polarisation reaches 1 per μm at 4.38 eV, and at 4.53 eV all of them do, a spread of 0.15 eV. The first polarisation lies along b and the last at 28° from a, 90° apart.", "Up to 11 eV, the mean ε₂, smoothed by 0.1 eV, has peaks of 6.9 at 5.6 eV and 3.6 at 9.1 eV."]}, "run_times": {"this_property": ["HSE06 single point with band energies (16 atoms, 18 k-points, bands at 10 k-points): 26 s on 16 vCPUs (Intel Xeon).", "r²SCAN+rVV10 single point with independent-particle optics (16 atoms, 48 k-points, 24-point k-mesh for the optics, 141 bands, k·p interpolation between the k-points): 76 s on 4 vCPUs (Intel Xeon).", "r²SCAN+rVV10 single point with independent-particle optics (16 atoms, 48 k-points, 1 k-point for the optics, 36 empty bands): 42 s on 4 vCPUs (Intel Xeon).", "Together these used 15 vCPU-minutes."]}}